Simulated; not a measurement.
{"formula": "Cu11V6O26", "space_group": "P-1", "property": "a calculation that gave no result", "of": {"calculation": "a slab", "settings": {"faces": 3, "most_electrons": 3000, "hybrid_electrons": 1650, "states": true, "thickness": 12, "hybrid": true}, "face": "(0 1 0)", "cut": "1 of 2"}, "method": {"name": "a slab, for the crystal as relaxed in r²SCAN", "program": "dft"}, "notes": ["The remaining notes are on the crystal's structure and ground state.", "r²SCAN can choose the wrong magnetic order, or give one to a crystal that really has none."], "caution": "The crystal's structure or ground state is in some doubt; see the notes after the results.", "structure": {"cell": {"a": 8.046, "b": 8.13, "c": 8.207, "alpha": 106.15, "beta": 107.29, "gamma": 90.99}, "sites": [["Cu", "1a", 0, 0, 0], ["Cu", "2i", 0.1327, 0.7889, 0.257], ["Cu", "2i", 0.1365, 0.3759, 0.1444], ["Cu", "2i", 0.2792, 0.5796, 0.5095], ["Cu", "2i", 0.2796, 0.1625, 0.8571], ["Cu", "2i", 0.4962, 0.295, 0.6623], ["V", "2i", 0.0776, 0.191, 0.4386], ["V", "2i", 0.267, 0.5884, 0.9361], ["V", "2i", 0.4327, 0.0946, 0.2455], ["O", "2i", 0.0251, 1.0041, 0.2495], ["O", "2i", 0.0901, 0.7869, 0.4778], ["O", "2i", 0.1109, 0.3687, 0.3704], ["O", "2i", 0.114, 0.7273, 0.9934], ["O", "2i", 0.1808, 0.38, 0.9272], ["O", "2i", 0.2405, 0.1223, 0.073], ["O", "2i", 0.2604, 0.1853, 0.6113], ["O", "2i", 0.2686, 0.5963, 0.2789], ["O", "2i", 0.2838, 0.5728, 0.7359], ["O", "2i", 0.3755, 0.946, 0.3248], ["O", "2i", 0.3925, 0.9595, 0.8196], ["O", "2i", 0.4681, 0.6657, 0.0885], ["O", "2i", 0.49, 0.29, 0.4232]], "relaxed_in": "r²SCAN", "starting_structure": "a measured one from the Crystallography Open Database"}, "ground_state": {"method": "r²SCAN", "program": "dft", "energy_above_hull_meV_per_atom": 10, "magnetic_order": "antiferromagnetic"}, "notes_on_the_results": {"notes": ["The slab of (0 1 0) gave no values. A run needed more time or memory than it was given.", "The remaining notes are on the crystal's structure and ground state.", "In rougher runs, whose k-points may differ, another magnetic order has nearly the lowest one's energy, and a gap in r²SCAN that is about 0.3 eV narrower.", "Without a U, the gap in r²SCAN of a compound with moments on an open d shell can be several times too narrow."]}, "run_times": {"this_calculation": ["The learned potential PET-OMat, first guess at the structure, which DFT may not use (86 atoms): 21 s on 4 vCPUs (AMD EPYC).", "The learned potential PET-OMat, screening and relaxations of candidate slabs, 6 runs: from 8 s (at most 96 atoms) to 15 min (at most 194 atoms, 7 faces) on 16 vCPUs (Intel Xeon), summing to 31 min.", "r²SCAN relaxation in a fixed cell, 2 runs (172 atoms, spin-polarised, cell with vacuum): 5.7 min (2 k-points, 7 steps) and 21 min (4 k-points, 8 steps) on 16 vCPUs (AMD EPYC).", "r²SCAN relaxation in a fixed cell, 2 runs (258 atoms, 6 k-points, spin-polarised, cell with vacuum, 7 steps): 10 to 18 min each on 32 vCPUs (AMD EPYC).", "r²SCAN single point, 4 runs (spin-polarised): from 76 s (86 atoms, 24 k-points) to 5.2 min (172 atoms, 6 k-points, cell with vacuum) on 16 vCPUs (AMD EPYC), summing to 9.5 min.", "r²SCAN single point, 5 runs (spin-polarised, cell with vacuum): from 6.8 min (258 atoms, 6 k-points) to 17 min (258 atoms, 9 k-points) on 32 vCPUs (AMD EPYC), summing to 52 min.", "r²SCAN single point with band energies, 2 runs (258 atoms, bands at 14 k-points, spin-polarised, cell with vacuum): 13 min (6 k-points) and 25 min (9 k-points) on 32 vCPUs (AMD EPYC).", "r²SCAN single point with band energies, 2 runs (86 atoms, bands at 1 k-point, spin-polarised): 20 s (4 k-points) and 35 s (12 k-points) on 16 vCPUs (AMD EPYC).", "r²SCAN single point, out of memory, 2 runs (258 atoms, 28 k-points, spin-polarised, cell with vacuum): 21 to 24 s each on 16 vCPUs (AMD EPYC).", "HSE06 single point with band energies (86 atoms, 4 k-points, bands at 3 k-points, spin-polarised): 2.3 min on 32 vCPUs (AMD EPYC).", "Together these used 83 vCPU-hours."]}}